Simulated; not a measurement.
{"formula": "CuZn3InS5", "space_group": "P1", "property": "point defect", "of": {"defect": "Zn vacancy", "site": ["Zn", "1a", 0.9903, 0.4022, 0.7944]}, "method": {"name": "r²SCAN supercell at one k-point, searched from several starting structures in PBEsol, corrected for its size, and set against HSE06's band edges", "program": "VASP 6.6.1, with our DFT code for the band edges and the permittivity, and pydefect 0.10.1 for the correction", "known_error": "This sort of defect wasn't checked systematically, but donors' levels deeper than 0.1 eV were 0.4 eV from measured ones on average, and anion vacancies' 0.6 eV, and localised holes were up to 0.8 eV too deep; formation energies were 0.5 eV off for Schottky and Frenkel pairs, nearly all in halides, and a like calculation of neutral oxygen vacancies was 0.8 eV off."}, "notes": ["At a charge of 0 or above, the vacancy's holes can bond the anions around it in many ways. So further starting structures brought those anions together, or moved one towards the empty site. The most promising new structures, if any, were also relaxed in r²SCAN, and count where it finds them clearly lower. A still lower one isn't ruled out.", "Only the nearest neighbours are listed, so longer bonds may be left out.", "The remaining notes are on the crystal's structure and ground state.", "r²SCAN puts Cu's and Ag's filled d levels too high, so such a compound's gap is typically 0.6 to 1.1 eV too narrow, and can close."], "caution": "Some of these results are doubtful; see the notes after them.", "structure": {"cell": {"a": 6.321, "b": 6.658, "c": 10.172, "alpha": 109.11, "beta": 90.02, "gamma": 89.97}, "sites": [["Cu", "1a", 0, 0, 0], ["Cu", "1a", 0.4993, 0.8712, 0.3973], ["Zn", "1a", 0.0033, 0.2028, 0.4015], ["Zn", "1a", 0.4972, 0.265, 0.2067], ["Zn", "1a", 0.496, 0.4629, 0.5892], ["Zn", "1a", 0.4987, 0.6697, 0.0017], ["Zn", "1a", 0.9903, 0.4022, 0.7944], ["Zn", "1a", 0.9972, 0.7995, 0.598], ["In", "1a", 0.499, 0.0616, 0.7994], ["In", "1a", 0.9978, 0.5984, 0.1997], ["S", "1a", 0.3627, 0.9988, 0.0099], ["S", "1a", 0.3657, 0.4143, 0.7971], ["S", "1a", 0.3674, 0.7907, 0.5868], ["S", "1a", 0.3694, 0.1957, 0.3999], ["S", "1a", 0.3907, 0.6001, 0.2006], ["S", "1a", 0.8624, 0.88, 0.4077], ["S", "1a", 0.8675, 0.2478, 0.1984], ["S", "1a", 0.8677, 0.6714, 0.9895], ["S", "1a", 0.8672, 0.4698, 0.5974], ["S", "1a", 0.8913, 0.0678, 0.8014]], "relaxed_in": "r²SCAN", "starting_structure": "a calculated one from the Materials Project"}, "values": {"host_band_gap_eV": 2.18, "stable_charges": [0, -1, -2], "further_charges_may_be_stable": true, "transition_levels": [{"charges": "0/-1", "above_valence_band_eV": null, "below_conduction_band_eV": null}, {"charges": "-1/-2", "above_valence_band_eV": 0.78, "below_conduction_band_eV": 1.39, "kind": "hole localised at the defect"}], "formation_energy_with_fermi_level_at_valence_band_top_eV": {"+2": 2.6, "+1": 3.05, "0": 2.1, "-1": 2.11, "-2": 2.89}, "formation_energy_with_fermi_level_in_mid_gap_eV": 0.71, "growth_for_these_energies": {"favours_the_defect": "most", "chemical_potentials_from_elements_at_0_K_eV": {"Zn": -1.91}, "in_equilibrium_with": ["the phases into which the crystal would decompose, in its place", "solid ZnS from the Materials Project", "solid CuInS₂ from the Materials Project", "solid Cu₂InS₃ from Alexandria", "solid CuIn₅S₈ from the Materials Project"]}, "opposite_growth": {"chemical_potentials_from_elements_at_0_K_eV": {"Zn": -0.81}, "in_equilibrium_with": ["the phases into which the crystal would decompose, in its place", "elemental Cu", "solid ZnS from the Materials Project", "solid CuInS₂ from the Materials Project", "solid InS from the Materials Project"], "adds_to_formation_energy_eV": 1.11}, "unpaired_electrons": {"0": 0, "-1": 1, "-2": 0}, "capture_of_a_carrier": {"charge_before": -1, "captures": "electron", "zero_phonon_line_eV": 1.39, "relaxation_energy_eV": 0.17, "mean_phonon_energy_meV": 29, "huang_rhys_factor": 5.8, "classical_barrier_to_nonradiative_capture_eV": 2.26, "emission_peak_if_radiative_eV": 1.23, "emission_width_at_300_K_eV": 0.23}}, "ground_state": {"method": "r²SCAN", "program": "our DFT code", "energy_above_hull_meV_per_atom": 11, "magnetic_order": "none"}, "notes_on_the_results": {"notes": ["Charges from +2 to −2 were calculated, in a supercell of 80 atoms whose images lie 12.0 Å apart. There, at one mean-value k-point, away from Γ, VASP relaxed 31 defect structures with PBEsol, and then, with r²SCAN, the best at each charge that the defect held. A relaxation stops, often at its first step in the second functional, once it is predicted to gain under 4 meV more in the first or 8 meV in the second, and that gain is counted. One that runs out of steps may have up to 50 meV left. The size correction (after Kumagai and Oba) uses a static permittivity of 8.9 to 9.6 by axis. Of three sites it is on the one that is lowest at a charge of −2, by 0.26 and 0.44 eV in PBEsol. Its other charges were started only there, and on another site its levels may differ. Of the six sites that Zn has, only three were calculated.", "Aligned by the mean electrostatic potential, HSE06's valence-band top lies 0.68 eV below r²SCAN's, and its conduction-band bottom 0.17 eV above r²SCAN's, whose gap is 1.33 eV with the supercell's settings. Unless it is said below, a deep level stays put while those edges move, so its depth changes by that edge's shift.", "The level (0/−1) isn't settled, since if the localised hole comes out too deep, it comes out too near the valence band. The crossing (0/−2) doesn't depend on that, and lies 0.40 eV above the valence-band top. At the level (−1/−2) the hole is localised on a single Cu (one with 4 S neighbours). Its energy is taken from the orbital that it empties, in the distorted cell with that orbital filled, since r²SCAN would spread it out, and moves with the valence-band top from r²SCAN to HSE06. No positive state was found to be stable in the gap (though the crossing (+2/0) lies only 0.25 eV inside the valence band).", "At a charge of −2, its 4 nearest S (at first 2.33 to 2.37 Å away) move about 0.05 Å inwards. At a charge of 0, its 4 nearest S (at first 2.33 to 2.37 Å away) move by up to 0.6 Å inwards, and two S have formed a bond of 2.14 Å. At a charge of −1 the defect has the localised hole. 55% of its orbital is on one Cu, with 21% in all on two S nearby. The Cu's 4 bonds to S, of 2.27 to 2.34 Å, change by between −0.05 and +0.04 Å.", "At a charge of +2 it or the atoms near it can rearrange, but the best such structure that was found misses being stable by 0.50 eV where it comes nearest: one S atom nearby moves 2.1 Å, into the empty site, and then has 2 S at 2.11 Å.", "These energies put the crystal 11 meV per atom above its competing phases of other formulas, which is within the functional's error, so it is taken as level with them, which narrows the chemical potentials' range or fixes them.", "At a charge of −1 the defect can capture an electron from the conduction-band bottom, which frees 1.39 eV. The atoms then move, by 1.7 amu^½ Å in mass-weighted distance, and give 0.17 eV to phonons, so the emission peaks at 1.23 eV. Of that relaxation, 0.07 eV is the correction for the cell's size, mostly for the ions' polarisation beyond it. The motion and its forces are only those within the cell. By the forces that set off that motion, the phonons' mean energy is 29 meV, and so the Huang–Rhys factor is 5.8. That makes the band 0.16 eV wide at half its height in the cold, and 0.23 eV at 300 K. The two states' parabolas cross 2.3 eV up, which is the classical barrier to capture without light. Any error in HSE06's gap passes into these energies. Stiff modes rule the phonons' mean energy, so the Huang–Rhys factor is a lower bound. In our tests in GaN, this method's emission peaks were 0.15 to 0.9 eV too low.", "With the Fermi level at the conduction-band bottom, Cu on Zn's site and a distant vacancy of Cu together cost 0.7 eV less, so there this vacancy may turn into such a pair.", "These numbers aren't settled, and are only for information. Counted from the valence-band top, the runs put the level (0/−1) at 0.01 eV.", "With the Fermi level less than 0.73 eV below the conduction-band bottom its energy is below zero, so it would form until it had pushed the Fermi level back."]}, "run_times": {"this_property": ["Our DFT code, r²SCAN single point (20 atoms, 24 k-points): 15 s on 4 vCPUs (AMD EPYC 9R45).", "Our DFT code, HSE06 single point (20 atoms, 36 k-points): 3.3 min on 32 vCPUs (AMD EPYC).", "Our DFT code, r²SCAN single point with band energies (20 atoms, 75 k-points, bands at 4 k-points): 21 s on 16 vCPUs (AMD EPYC).", "Our DFT code, r²SCAN DFPT Γ-point phonons, permittivity and Born charges with their ground state (20 atoms, 60 k-points, further k-points of its own for the field's response): 7.4 min on 16 vCPUs (AMD EPYC).", "pydefect, finite-size charge corrections, 28 runs: 1 to 4 s each on 4 vCPUs, summing to 62 s.", "Its runs, timed or not, include those on the perfect crystal, and any on an element, but not those behind its hull of competing phases."]}}